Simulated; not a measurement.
{"series": "Loss of GeH3 from M(GeH3)Cl2 as a radical, in the gas", "what_changes": "the central atom, M", "about": "These values are gathered from the members' own records, and the series may have further members that aren't given here. A pair of members is compared in the methods that have both. The methods disagree on it if two put it in opposite orders, each by more than any stated margin, and it's otherwise too close to tell if one is within that margin. Signs are counted likewise. A percentage is null where the mean size is within the margin. Agreement between methods doesn't show that they're right.", "quantities": [{"quantity": "the reaction's enthalpy at 298 K, in kJ/mol", "methods_and_checks": ["Single points, in Gaussian bases, on PBE0-D3(BJ) structures, with shared vibrational and spin–orbit terms. CCSD(T) is in a triple-zeta basis, with MP2's correction to quadruple zeta. A member may never have been made. The check that follows covers only the members that are marked as within it. On 36 measured main-group bond enthalpies (nearly all to H, halogens or alkyls, and none of them to Ga or In), ωB97M-V is off by a mean of 10 kJ/mol (3.1%), and passes the marks that were set beforehand."], "members": [{"member": "B(GeH3)Cl2", "ωB97M-V": 338.8, "PBE0-D3(BJ)": 327.0, "r²SCAN-D4": 311.4, "ωB97M(2)": 341.5, "CCSD(T)": 338.8}, {"member": "Al(GeH3)Cl2", "ωB97M-V": 287.8, "PBE0-D3(BJ)": 279.1, "r²SCAN-D4": 269.3, "ωB97M(2)": 288.7, "CCSD(T)": 290.8}, {"member": "Ga(GeH3)Cl2", "ωB97M-V": 270.1, "PBE0-D3(BJ)": 269.5, "r²SCAN-D4": 261.5, "ωB97M(2)": 280.0, "CCSD(T)": 283.6}], "agreement": {"margin": 4.0, "all methods": {"on_each_member's_sign": {"agree": 3, "disagree": 0}, "on_each_pair's_order": {"agree": 3, "disagree": 0}}, "PBE0-D3(BJ) against ωB97M-V": {"on_each_member's_sign": {"agree": 3, "disagree": 0}, "on_each_pair's_order": {"agree": 3, "disagree": 0}, "mean_difference": -7.03, "mean_absolute_difference_as_percent_of_the_mean_size": 2.4, "mean_absolute_difference_in_changes_between_members_as_percent_of_their_mean_size": 16.3}, "r²SCAN-D4 against ωB97M-V": {"on_each_member's_sign": {"agree": 3, "disagree": 0}, "on_each_pair's_order": {"agree": 3, "disagree": 0}, "mean_difference": -18.2, "mean_absolute_difference_as_percent_of_the_mean_size": 6.1, "mean_absolute_difference_in_changes_between_members_as_percent_of_their_mean_size": 27.4}, "ωB97M(2) against ωB97M-V": {"on_each_member's_sign": {"agree": 3, "disagree": 0}, "on_each_pair's_order": {"agree": 3, "disagree": 0}, "mean_difference": 4.5, "mean_absolute_difference_as_percent_of_the_mean_size": 1.5, "mean_absolute_difference_in_changes_between_members_as_percent_of_their_mean_size": 13.1}, "CCSD(T) against ωB97M-V": {"on_each_member's_sign": {"agree": 3, "disagree": 0}, "on_each_pair's_order": {"agree": 3, "disagree": 0}, "mean_difference": 5.5, "mean_absolute_difference_as_percent_of_the_mean_size": 1.8, "mean_absolute_difference_in_changes_between_members_as_percent_of_their_mean_size": 19.7}}}, {"quantity": "the length of the bond that breaks, in Å", "methods_and_checks": ["Relaxed in PBE0-D3(BJ), in the DFT code. On 33 measured gas-phase bond lengths, PBE0-D3(BJ) is off by a mean of 0.009 Å (0.5%), and passes the marks that were set beforehand."], "members": [{"member": "B(GeH3)Cl2", "PBE0-D3(BJ)": 2.059}, {"member": "Al(GeH3)Cl2", "PBE0-D3(BJ)": 2.444}, {"member": "Ga(GeH3)Cl2", "PBE0-D3(BJ)": 2.408}]}]}